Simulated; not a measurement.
{"formula": "C4H2Cl2O3", "space_group": "P-1", "property": "relaxed structure and formation energy", "method": {"name": "r²SCAN+rVV10", "program": "dft", "known_error": "On molecular and organic crystals with hydrogen in our tests, none with a Hubbard U, it put 14 formation energies 0.1 eV per atom below their measured enthalpies, and made volumes 5% too small, on average. Its competing phases and elements may have used any of our builds. Put on one zero, their energies agreed within 0.13 meV per atom in nine of ten, but about one magnetic run in fifty ended in another state."}, "notes": ["The hull is built from a list of measured and predicted phases of these elements, in the same method. Most of those were relaxed by a learned potential and then loosely by DFT, which in a few left the potential's cell as it was.", "The cohesive energy is relative to free atoms, and not to free molecules.", "An organic compound can lie far above the hull and still keep, since its bonds change only over high barriers.", "The groups are judged by their atoms' distances, and leave out bonds to metals.", "A label such as C1 counts that element's sites, in the structure's order.", "The formation energy is relative to graphite, H₂ molecules, O₂ molecules and Cl₂ molecules.", "Our list of phases has no other structure of this formula, so none was compared.", "In a crystal of molecules, the gap in r²SCAN+rVV10 was typically 35 to 45% narrower than by G₀W₀ in our tests."], "structure": {"cell": {"a": 6.135, "b": 7.886, "c": 12.243, "alpha": 99.79, "beta": 103.57, "gamma": 89.95}, "sites": [["C", "2i", 0.0085, 0.449, 0.1411], ["C", "2i", 0, 0.4826, 0.7377], ["C", "2i", 0.1733, 0.3804, 0.736], ["C", "2i", 0.2102, 0.9506, 0.145], ["C", "2i", 0.2898, 0.3735, 0.8546], ["C", "2i", 0.3262, 0.0196, 0.2637], ["C", "2i", 0.5006, 0.1199, 0.2624], ["C", "2i", 0.4906, 0.8751, 0.8586], ["H", "2i", -0.0054, 0.7674, 0.96], ["H", "2i", 0.1565, 0.4983, 0.1193], ["H", "2i", 0.3427, 0.9361, 0.8805], ["H", "2i", 0.5068, 0.2883, 0.0406], ["O", "2i", 0.0179, 0.7261, 0.8832], ["O", "2i", 0.0459, 0.8537, 0.1107], ["O", "2i", 0.1845, 0.472, 0.9249], ["O", "2i", 0.3163, 0.0117, 0.075], ["O", "2i", 0.4539, 0.2942, 0.8887], ["O", "2i", 0.4833, 0.2874, 0.1173], ["Cl", "2i", 0.1907, 0.4651, 0.3733], ["Cl", "2i", 0.2389, 0.9708, 0.376], ["Cl", "2i", 0.2585, 0.2719, 0.623], ["Cl", "2i", 0.3077, 0.7713, 0.6261]], "relaxed_in": "r²SCAN+rVV10", "before_relaxation": {"source": "a measured one from the Crystallography Open Database", "space_group": "P-1", "cell": {"a": 6.277, "b": 8.085, "c": 12.369, "alpha": 99.5, "beta": 102.38, "gamma": 90.29}, "sites": [["C", "2i", 0.0031, 0.4543, 0.1432], ["C", "2i", 0.0125, 0.4789, 0.7384], ["C", "2i", 0.1784, 0.3822, 0.7364], ["C", "2i", 0.2112, 0.9521, 0.1465], ["C", "2i", 0.2914, 0.374, 0.8525], ["C", "2i", 0.3207, 0.0213, 0.263], ["C", "2i", 0.4895, 0.1175, 0.2623], ["C", "2i", 0.4938, 0.8798, 0.8566], ["H", "2i", 0.044, 0.7469, 0.9494], ["H", "2i", 0.1413, 0.4923, 0.1287], ["H", "2i", 0.3556, 0.9238, 0.8712], ["H", "2i", 0.481, 0.279, 0.053], ["O", "2i", 0.0211, 0.7166, 0.8812], ["O", "2i", 0.0525, 0.8584, 0.1141], ["O", "2i", 0.1809, 0.4693, 0.9218], ["O", "2i", 0.3187, 0.0111, 0.0781], ["O", "2i", 0.4477, 0.298, 0.8859], ["O", "2i", 0.4774, 0.2803, 0.1189], ["Cl", "2i", 0.1754, 0.4679, 0.3714], ["Cl", "2i", 0.2276, 0.9735, 0.3744], ["Cl", "2i", 0.2723, 0.2791, 0.6252], ["Cl", "2i", 0.324, 0.7753, 0.6281]]}}, "values": {"formation_energy_eV_per_atom": -0.564, "energy_above_hull_meV_per_atom": 232, "cohesive_energy_eV_per_atom": 4.81, "band_gap_eV": 3.71, "gap_is_direct": true, "least_direct_gap_eV": 3.71, "density_g_per_cm3": 1.98, "volume_Å3_per_atom": 12.89, "magnetic_order": "none", "covalent_groups_of_non_metals_per_formula_unit": {"C4H2Cl2O3": 1}, "dimensions_of_bonding": 0, "is_polar": false, "nearest_neighbours_Å": {"H–O": 0.98, "C–H": 1.09, "C–O": 1.21, "C–C": 1.34, "C–Cl": 1.68}, "neighbours": {"C1 and C8": "1 H at 1.09 Å, 2 O at 1.36 to 1.47 Å and 1 C at 1.50 Å", "C2 and C7": "2 C (1 at 1.34 and 1 at 1.50 Å) (110° apart) and 1 Cl at 1.68 Å", "C3 and C6": "2 C at 1.34 to 1.47 Å (108° apart) and 1 Cl at 1.69 Å", "C4 and C5": "2 O at 1.21 to 1.34 Å and 1 C at 1.47 Å", "H1 and H4": "1 O at 0.98 Å, facing 1 O at 1.81 to 1.82 Å (O–H···O 162°)", "H2 and H3": "1 C at 1.09 Å", "O1 and O6": "1 H at 0.98 Å and 1 C at 1.36 Å", "O2 and O5": "1 C at 1.21 Å", "O3 and O4": "2 C at 1.34 to 1.47 Å (110° apart)", "Cl1, Cl2, Cl3 and Cl4": "1 C at 1.68 to 1.69 Å"}, "lowest_mixture_of_other_formulas": [{"formula": "CO2", "space_group": "Pa-3", "share_of_atoms": 0.409, "formation_energy_eV_per_atom": -1.384, "structure_is_from": "the Materials Project"}, {"formula": "HCl", "space_group": "Cmc2_1", "share_of_atoms": 0.364, "formation_energy_eV_per_atom": -0.632, "structure_is_from": "the Materials Project"}, {"formula": "C", "share_of_atoms": 0.227}], "energy_above_that_mixture_meV_per_atom": 232}, "measured": ["Measured at 294 K: a = 6.277 Å, b = 8.085 Å, c = 12.369 Å, α = 99.50°, β = 102.38° and γ = 90.29° (Valente et al., Acta Crystallographica B, 1998; COD 2105568). The relaxed volume is 6.2% smaller. In the measured cell, the relaxed fractional coordinates put every atom but H within 0.11 Å of its measured place, and every H within 0.39 Å. A measured place of H is often rough, above all where it was found with X-rays, which hardly see H and put it too near the atom that it is bonded to."], "notes_on_the_results": {"notes": ["DFT reaches this structure both by itself and after a learned potential has taken the relaxation's first steps. No distortion of lower symmetry was looked for, except any that an order of spins or orbitals brings, so the crystal may be unstable against one.", "Its volume ends 6% smaller than in the measured structure from which it began. The calculation leaves out thermal and zero-point expansion.", "The strongest bonds, judged by their lengths, form separate C₄H₂O₃Cl₂ groups, and the shortest contact between those is H–O at 1.81 Å. Between atoms other than H it is O–O at 2.76 Å.", "No moments survive from a start with parallel spins.", "The band gap is direct, at Γ. The valence bands are as high at a point near k = (−0.01, 0.19, 0.25), to within 0.01 eV. Here k is in the reciprocal axes of the conventional cell."]}, "run_times": {"relaxation_and_ground_state": ["The learned potential PET-MAD, first guess at the structure, which DFT may not use (44 atoms): 22 s on 4 vCPUs (Intel Xeon).", "r²SCAN+rVV10 single point, 2 runs (44 atoms, 18 k-points, spin-polarised): 50 to 60 s each on 4 vCPUs (Intel Xeon).", "r²SCAN+rVV10 relaxation, 2 runs (44 atoms): 25 s (18 k-points, 13 steps) and 30 s (72 k-points, 2 steps) on 16 vCPUs (AMD EPYC).", "r²SCAN+rVV10 relaxation (44 atoms, 20 k-points, 2 steps): 4 s on one H100 GPU.", "r²SCAN+rVV10 relaxation (44 atoms, 12 k-points, 11 steps): 72 s on 4 vCPUs (Intel Xeon 6975P-C).", "r²SCAN+rVV10 single point with band energies, 2 runs (44 atoms, 20 k-points): 10 s (bands at 8 k-points) and 51 s (bands at 104 k-points) on 16 vCPUs.", "Together these used 45 vCPU-minutes and 4 s of an H100."]}}